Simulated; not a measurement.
{"formula": "CaPd4As2", "space_group": "Cmmm", "property": "orbital make-up of the electronic states", "method": {"name": "r²SCAN, with Löwdin's projections of the states", "program": "our DFT code", "known_error": "In our tests on 61 crystals, our DFT code and VASP agreed within 0.05 eV on a centre and 1 point on a share nine times in ten, but another choice of orbitals often changes a share by 10 to 60% of itself, and typically moves a centre by 0.1 eV, or by 0.3 for an early metal's d and 0.7 for a metal's p."}, "notes": ["Our DFT code projects the states on free atoms' orbitals, made orthogonal by Löwdin's method, and our own script averages over energy, so counts and shares are approximate.", "A shell's centre is the mean energy of the middle 80% of its filled states, over all its element's atoms, and its marks are the means around their 10% and 90% points. Its count includes its share of the bonds, so a formally empty shell has one too.", "Energies are from the Fermi level, and states are counted down to −12 eV, or −17 for As 4s and As 4p. A shell may have gaps between its marks, so its centre is a mean and needn't be a level. Weight in a distant band can pull a mark far out, and the centre too.", "Densities of states are of both spins, and are converged to about 5%, except beside narrow peaks and in dips. Those at the Fermi level are averaged over about 0.1 eV, so beside a steep edge they take in its tail.", "The rest of the states lies in shells that aren't named, such as most elements' outer s, or in no orbital, as between the atoms. Most metals' empty p shells aren't projected on, so their neighbours' counts and shares take in part of that weight.", "The empty d shell of Ca is projected on for the shares, and not for the counts.", "The d shell of Ca is wide enough to take in part of the neighbours' states, so its weight at the Fermi level can be too high."], "caution": "The crystal's structure or ground state is in some doubt; see the notes after the results.", "structure": {"cell": {"a": 4.335, "b": 13.187, "c": 4.355}, "sites": [["Ca", "2a", 0, 0, 0], ["Pd", "4i", 0, 0.3213, 0], ["Pd", "4j", 0, 0.1807, 0.5], ["As", "4j", 0, 0.4044, 0.5]], "relaxed_in": "r²SCAN", "starting_structure": "a calculated one from the Alexandria database"}, "values": {"filled_shells": {"Pd 4d": {"electrons_per_atom": 9.4, "centre_eV": -2.98, "lower_mark_eV": -5.0, "upper_mark_eV": -1.3}, "As 4s": {"electrons_per_atom": 1.6, "centre_eV": -12.0, "lower_mark_eV": -13.4, "upper_mark_eV": -5.6}, "As 4p": {"electrons_per_atom": 3.7, "centre_eV": -4.38, "lower_mark_eV": -6.6, "upper_mark_eV": -0.8}}, "states_at_the_fermi_level_per_eV_per_atom": 0.39, "mean_states_per_eV_per_atom_in_ranges_from_the_fermi_level": {"−1.5 to 0 eV": 0.61, "−0.3 to 0 eV": 0.42, "0 to 0.3 eV": 0.39, "0 to 1.5 eV": 0.33}, "shares_at_the_fermi_level_percent": {"Pd 4d": 46, "As 4p": 30, "Ca 3d": 10, "As 4s": 2, "the rest": 13}, "states_at_the_fermi_level_per_eV_per_atom_of_its_element": {"Ca 3d": 0.26, "Pd 4d": 0.31, "As 4s": 0.029, "As 4p": 0.4}}, "ground_state": {"method": "r²SCAN", "program": "our DFT code", "energy_above_hull_meV_per_atom": 49, "magnetic_order": "none"}, "notes_on_the_results": {"notes": ["Within 1.5 eV of the Fermi level the density of states, per eV and atom and averaged over about 0.1 eV, is highest (1.02) at the lower end of that range. Within 1.5 eV of the Fermi level it is lowest (0.26) at +1.30 eV.", "The remaining notes are on the crystal's structure and ground state.", "The crystal lies 49 meV per atom above another structure of this formula, one from Alexandria in space group P4_2/mnm."]}, "run_times": {"this_property": ["Our DFT code, r²SCAN single point with density of states, 2 runs (7 atoms, 648 k-points, 3,840-point k-mesh for the density of states): 46 to 52 s each on 16 vCPUs (Intel Xeon).", "Of these, the runs added for the analysis of the shells (methods run: r²SCAN) used 12 vCPU-minutes.", "Of these, the runs added for the analysis of the Fermi level (methods run: r²SCAN) used 14 vCPU-minutes.", "A calculation may also rest on runs that weren't added for it."]}}